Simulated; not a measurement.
{"formula": "CuMnSbS4", "space_group": "Imma", "property": "relaxed structure and formation energy", "method": {"name": "r²SCAN", "program": "dft", "known_error": "On magnetic metals in our tests, it missed measured formation enthalpies by 0.08 eV per atom and volumes by 2% on average. Its competing phases and elements may have used any of our builds. Put on one zero, their energies agreed within 0.13 meV per atom in nine of ten, but about one magnetic run in fifty ended in another state."}, "notes": ["A learned potential took the relaxation's first steps, and DFT finished it. No distortion of lower symmetry was looked for, except any that an order of spins or orbitals brings, so the crystal may be unstable against one.", "The values with spin–orbit coupling rest on a further run, with no atom moved and the spins started along c. All the others leave it out.", "The hull is built from a list of measured and predicted phases of these elements, in the same method. Most of those were relaxed by a learned potential and then loosely by DFT, which in a few left the potential's cell as it was.", "In our tests the cohesive energies of 22 transition metals missed by 0.4 eV per atom on average, and a compound carries its elements' errors in proportion.", "The states at the Fermi level are averaged over about 0.1 eV.", "A label such as S1 counts that element's sites, in the structure's order.", "Our list of phases has no other structure of this formula, so none was compared.", "Without a U, r²SCAN can turn an insulating sulfide or selenide with moments into a metal, as r²SCAN did GaV₄S₈ in our tests, though most such metals had no gap in HSE06 either.", "r²SCAN can give a metal moments that are too large, or that the real one lacks, and can choose the wrong order."], "values": {"formation_energy_eV_per_atom": -0.504, "energy_above_hull_meV_per_atom": 43, "cohesive_energy_eV_per_atom": 3.57, "band_gap_eV": 0.0, "states_at_fermi_level_per_eV_per_atom": 0.37, "unenhanced_sommerfeld_coefficient_mJ_per_K2_per_mol_of_atoms": 0.88, "density_g_per_cm3": 4.45, "volume_Å3_per_atom": 19.64, "magnetic_order": "ferromagnetic", "kind_of_order_is_decided_in_this_method": true, "net_moment_μB_per_formula_unit": 3.94, "formation_energy_with_spin_orbit_eV_per_atom": -0.5, "band_gap_with_spin_orbit_eV": 0.0, "states_at_fermi_level_with_spin_orbit_per_eV_per_atom": 0.39, "dimensions_of_bonding": 3, "is_polar": false, "nearest_neighbours_Å": {"Cu–S": 2.28, "Mn–S": 2.47, "Sb–S": 2.59}, "neighbours": {"Cu": "4 S (2 at 2.28 and 2 at 2.32 Å) [CuS₄ tetrahedron, angles 96 to 117°]", "Mn": "6 S (4 at 2.47 and 2 at 2.57 Å) [MnS₆ octahedron, angles 87 to 93°]", "Sb": "6 S (2 at 2.59 and 4 at 2.61 Å) [SbS₆ octahedron, angles 87 to 93°]", "S1": "1 Cu at 2.28 Å, 2 Mn at 2.47 Å and 1 Sb at 2.59 Å", "S2": "1 Cu at 2.32 Å, 1 Mn at 2.57 Å and 2 Sb at 2.61 Å"}, "shortest_distances_of_other_pairs_Å": {"Mn–Mn": 3.59, "Sb–Sb": 3.64, "Mn–Sb": 3.67}, "lowest_mixture_of_other_formulas": [{"formula": "CuMn2S4", "space_group": "Fd-3m", "share_of_atoms": 0.5, "formation_energy_eV_per_atom": -0.788, "structure_is_by_analogy": true}, {"formula": "Sb2S3", "space_group": "Pnma", "share_of_atoms": 0.278, "formation_energy_eV_per_atom": -0.304, "structure_is_from": "the Materials Project"}, {"formula": "Cu9Sb4S12", "space_group": "R3", "share_of_atoms": 0.198, "formation_energy_eV_per_atom": -0.347, "structure_is_by_analogy": true}, {"formula": "S", "share_of_atoms": 0.024}], "energy_above_that_mixture_meV_per_atom": 43}, "structure": {"cell": {"a": 7.172, "b": 7.283, "c": 10.529}, "sites": [["Cu", "4e", 0, 0.25, 0.6414], ["Mn", "4c", 0.25, 0.25, 0.25], ["Sb", "4a", 0, 0, 0], ["S", "8h", 0, 0.0168, 0.2458], ["S", "8i", 0.2398, 0.25, 0.4941]], "relaxed_in": "r²SCAN", "before_relaxation": {"source": "a calculated one from the Alexandria database", "space_group": "Imma", "cell": {"a": 7.257, "b": 7.344, "c": 10.31}, "sites": [["Cu", "4e", 0, 0.25, 0.6327], ["Mn", "4c", 0.25, 0.25, 0.25], ["Sb", "4a", 0, 0, 0], ["S", "8h", 0, 0.0221, 0.2539], ["S", "8i", 0.239, 0.25, 0.4812]]}}, "notes_on_the_results": {"notes": ["Through its 4 S, Cu shares corners with 6 Mn and 6 Sb. Through its 6 S, Mn shares edges with 2 Mn and 4 Sb, and corners with 6 Cu. Through its 6 S, Sb shares edges with 4 Mn and 2 Sb, and corners with 6 Cu.", "The formation energy is relative to fcc Cu, antiferromagnetic δ-Mn (lower in r²SCAN than its usual form), rhombohedral Sb and orthorhombic S₈."]}, "run_times": {"relaxation_and_ground_state": ["The learned potential PET-OMat, first guess at the structure, which DFT may not use (14 atoms): 8 s on 4 vCPUs (AMD EPYC).", "r²SCAN single point (14 atoms, 48 k-points, spin-polarised): 15 s on 4 vCPUs (AMD EPYC).", "r²SCAN single point, 16 runs (spin-polarised): from 12 s (14 atoms, 6×6×6 k-mesh, light settings) to 1.8 min (28 atoms, 192 k-points) on 16 vCPUs (AMD EPYC), summing to 10 min.", "r²SCAN relaxation, 4 runs (spin-polarised): from 47 s (14 atoms, 144 k-points, 12 steps) to 93 s (56 atoms, 36 k-points, 6 steps) on 16 vCPUs (AMD EPYC), summing to 4.5 min.", "r²SCAN single point with band energies (14 atoms, 384 k-points, bands at 153 k-points, spin-polarised): 45 s on 16 vCPUs (AMD EPYC).", "r²SCAN single point with density of states (14 atoms, 4×4×4 k-mesh, 8×8×8 k-mesh for the density of states, spin-polarised): 16 s on 16 vCPUs (AMD EPYC).", "r²SCAN+SOC single point with density of states (14 atoms, 4×4×4 k-mesh, 8×8×8 k-mesh for the density of states): 2.9 min on 16 vCPUs (AMD EPYC).", "Together these used 5.0 vCPU-hours."]}}